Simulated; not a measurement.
{"formula": "Nb6WAl", "space_group": "Amm2", "property": "electric field gradients and quadrupole couplings", "method": {"name": "r²SCAN", "program": "dft", "known_error": "In our tests on 74 crystals, 83 quadrupole couplings of various elements lay typically 10% from the measured ones, and within 25% four times in five, though small ones can be far off."}, "notes": ["The gradients are for atoms at rest. Vzz is the tensor's principal value of largest size. A coupling is the size of eQVzz/h, for the isotope's tabulated quadrupole moment Q (Stone, IAEA, INDC(NDS)-0833, 2021). A site's number counts its element's sites in the structure's order.", "Spin–orbit coupling is left out, which can move the gradients at and beside W. In our tests it moved some heavy elements' by next to nothing, and Bi's in Bi₂Se₃ by over half.", "We haven't compared a gradient at W with measurement, so the known error doesn't cover it."], "caution": "Some of these results are doubtful; see the notes after them.", "structure": {"cell": {"a": 4.597, "b": 6.516, "c": 9.283}, "sites": [["Nb", "2a", 0, 0, 0], ["Nb", "2b", 0.5, 0, 0.2586], ["Nb", "4d", 0, 0.2411, 0.2581], ["Nb", "4e", 0.5, 0.2455, 0.5071], ["W", "2a", 0, 0, 0.5158], ["Al", "2b", 0.5, 0, 0.7592]], "relaxed_in": "r²SCAN", "starting_structure": "a calculated one from the Alexandria database"}, "values": {"sites": {"Nb1": {"Vzz_1e21_V_per_m2": 3.18, "asymmetry": 0.93, "isotope": "93Nb", "quadrupole_coupling_size_MHz": 24.6, "highest_NQR_line_MHz": 3.79}, "Nb2": {"Vzz_1e21_V_per_m2": 3.89, "asymmetry": 0.48, "isotope": "93Nb", "quadrupole_coupling_size_MHz": 30.1, "highest_NQR_line_MHz": 4.92}, "Nb3": {"Vzz_1e21_V_per_m2": -4.46, "asymmetry": 0.14, "isotope": "93Nb", "quadrupole_coupling_size_MHz": 34.5, "highest_NQR_line_MHz": 5.75}, "Nb4": {"Vzz_1e21_V_per_m2": -3.8, "asymmetry": 0.29, "isotope": "93Nb", "quadrupole_coupling_size_MHz": 29.4, "highest_NQR_line_MHz": 4.87}, "W": {"Vzz_1e21_V_per_m2": -8.3, "asymmetry": 0.02}, "Al": {"Vzz_1e21_V_per_m2": 0.49, "asymmetry": 0.51, "Vzz_axis": "along a", "isotope": "27Al", "quadrupole_coupling_size_MHz": 1.74, "highest_NQR_line_MHz": 0.499}}}, "ground_state": {"method": "r²SCAN", "program": "dft", "energy_above_hull_meV_per_atom": 44, "magnetic_order": "none"}, "notes_on_the_results": {"notes": ["By Löwdin's projections, Al's p orbital along the axis of Vzz holds 0.81 electrons, and the two across it 0.84 each on average. These counts move charge from anions to cations, so they compare only between sites with like neighbours, and to about 0.03 electron. In our tests an imbalance of under 0.2 electron followed the gradient poorly.", "At Nb1, Nb2, Nb3, Nb4 and W, a coarser mesh of k-points may change the gradient by up to a quarter, or by 0.04 × 10²¹ V/m² where it is small.", "Where the asymmetry is near 1, Vzz's sign and axis say little."]}, "run_times": {"this_property": ["r²SCAN single point with electric field gradients, 2 runs (8 atoms): 15 s (2,808 k-points) and 21 s (1,408 k-points) on 16 vCPUs.", "r²SCAN single point (8 atoms, 672 k-points): 86 s on 4 vCPUs (Intel Xeon).", "Together these used 15 vCPU-minutes."]}}